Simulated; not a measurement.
{"formula": "GdBi4O8", "space_group": "Cm", "property": "magnetic moments under pressure", "method": {"name": "r²SCAN, from cells of slightly less and more volume with the shape and atoms relaxed, at 0 K", "program": "dft", "known_error": "In our tests of r²SCAN on three strongly magnetic metals, the net moment's fall with pressure was within 12% of the measured one in two of them, but three times too small in YFe₂, and in 29 crystals whose d ln m/d ln V was 1 or more, another meta-GGA found no magnetic order in half, and typically differed by a factor of two in the rest."}, "notes": ["The values leave out spin–orbit coupling.", "The remaining notes are on the crystal's structure and ground state.", "The ground state's two gaps alone don't show whether spin–orbit coupling has inverted the bands.", "Without a U, r²SCAN can turn an insulating oxide or halide with moments into a metal.", "r²SCAN can choose the wrong magnetic order in a metal."], "caution": "Some of these results are doubtful; see the notes after them.", "structure": {"cell": {"a": 13.499, "b": 3.713, "c": 9.882, "beta": 120.76}, "sites": [["Gd", "2a", 0, 0, 0], ["Bi", "2a", 0.1596, 0, 0.745], ["Bi", "2a", 0.3866, 0, 0.6293], ["Bi", "2a", 0.5451, 0, 0.359], ["Bi", "2a", 0.7721, 0, 0.1842], ["O", "2a", 0.1568, 0, 0.5128], ["O", "2a", 0.1887, 0, 0.0297], ["O", "2a", 0.3491, 0, 0.3372], ["O", "2a", 0.3925, 0, 0.8593], ["O", "2a", 0.5654, 0, 0.6393], ["O", "2a", 0.6041, 0, 0.1789], ["O", "2a", 0.9311, 0, 0.1724], ["O", "2a", 0.9808, 0, 0.7396]], "relaxed_in": "r²SCAN", "starting_structure": "a calculated one from the Materials Project"}, "values": {"log_moment_slope_with_log_volume": null, "hydrostatic_bulk_modulus_GPa": null}, "ground_state": {"method": "r²SCAN", "program": "dft", "energy_above_hull_meV_per_atom": 111, "magnetic_order": "antiferromagnetic", "kind_of_order_is_decided_in_this_method": false}, "notes_on_the_results": {"notes": ["Under pressure the cell has a strain that costs next to nothing, so no slope is given.", "Its elastic constants didn't settle whether the structure is mechanically stable, and these results are for it with its symmetry kept.", "The remaining notes are on the crystal's structure and ground state.", "The magnetic order is undecided, since the lowest states are too close to rank with confidence."]}, "run_times": {"this_property": ["r²SCAN relaxation in a fixed cell, 7 runs (26 atoms, 245 k-points, spin-polarised): from 9.2 min (6 steps) to 15 min (11 steps) on 16 vCPUs (AMD EPYC), summing to 84 min."]}}